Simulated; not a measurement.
{"formula": "K2PuSbTe4", "space_group": "P2/m", "property": "relaxed structure and formation energy", "method": {"name": "r²SCAN+rVV10", "program": "dft", "known_error": "On compounds of Pa to Cm in our tests, with or without rVV10, it missed over 50 measured formation enthalpies by 0.07 to 0.08 eV per atom and 147 volumes by 2.2% on average."}, "notes": ["A learned potential took the relaxation's first steps, and DFT finished it. No distortion of lower symmetry was looked for, except any that an order of spins or orbitals brings, so the crystal may be unstable against one.", "The values with spin–orbit coupling rest on a further run, with no atom moved and the spins started along c. All the others leave it out. With Pa to Cm we haven't tested the coupling's effect on the formation energy against measurement, and it can differ much between functionals and between programs.", "The hull is built from a list of measured and predicted phases of these elements, in the same method. Most of those were relaxed by a learned potential and then loosely by DFT, which in a few left the potential's cell as it was.", "In our tests the cohesive energies of Th to Cm missed by up to 1 eV per atom.", "The density takes Pu's mass number as 244.", "A label such as K1 counts that element's sites, in the structure's order.", "The formation energy is relative to bcc K, distorted δ-Pu (not its usual form, antiferromagnetic in r²SCAN+rVV10, unlike the real metal), rhombohedral Sb and trigonal Te.", "Our list of phases has no other structure of this formula, so none was compared.", "A partly filled 5f shell has several states in r²SCAN, and a calculation can end in one that is up to 0.1 eV per atom above the lowest, with another gap and another ranking of the magnetic orders.", "The moments on plutonium are the spins alone, without the orbital moment, which opposes the spin and is usually as large or larger. The real moments on plutonium, and their order, may be quite different, or they may vanish. With five 5f electrons plutonium's real moment is about 1 μB at most, and with six it is zero, so a larger spin here doesn't mean a larger real moment.", "Plutonium has no stable isotope, so this crystal is radioactive.", "Its two gaps alone don't show whether spin–orbit coupling has inverted the bands.", "With moments on an open 5f shell, the gap in r²SCAN+rVV10 was typically one to two thirds of HSE06's in our tests, both without spin–orbit coupling, which may narrow them.", "With spin–orbit coupling a gap in r²SCAN+rVV10 is usually too narrow, unless the bands are inverted, so it needn't be nearer the real one than the gap without.", "r²SCAN+rVV10 can choose the wrong magnetic order, or give one to a crystal that really has none."], "caution": "Some of these results are doubtful; see the notes after them.", "structure": {"cell": {"a": 7.903, "b": 4.508, "c": 8.481, "beta": 107.87}, "sites": [["K", "1a", 0, 0, 0], ["K", "1e", 0.5, 0.5, 0], ["Pu", "1f", 0, 0.5, 0.5], ["Sb", "1g", 0.5, 0, 0.5], ["Te", "2m", 0.2429, 0, 0.7116], ["Te", "2n", 0.2683, 0.5, 0.2888]], "relaxed_in": "r²SCAN+rVV10", "before_relaxation": {"source": "a calculated one from the Alexandria database", "space_group": "P2/m", "cell": {"a": 7.963, "b": 4.551, "c": 8.588, "beta": 107.77}, "sites": [["K", "1a", 0, 0, 0], ["K", "1e", 0.5, 0.5, 0], ["Pu", "1f", 0, 0.5, 0.5], ["Sb", "1g", 0.5, 0, 0.5], ["Te", "2m", 0.238, 0, 0.7067], ["Te", "2n", 0.2675, 0.5, 0.2933]]}}, "values": {"formation_energy_eV_per_atom": -1.028, "energy_above_hull_meV_per_atom": 6, "cohesive_energy_eV_per_atom": 3.32, "band_gap_eV": 0.79, "gap_is_direct": false, "least_direct_gap_eV": 0.86, "density_g_per_cm3": 5.51, "volume_Å3_per_atom": 35.94, "magnetic_order": "ferromagnetic", "kind_of_order_is_decided_in_this_method": false, "net_moment_μB_per_formula_unit": 5.0, "formation_energy_with_spin_orbit_eV_per_atom": -1.008, "band_gap_with_spin_orbit_eV": 0.48, "dimensions_of_bonding": 3, "is_polar": false, "nearest_neighbours_Å": {"Sb–Te": 3.1, "Pu–Te": 3.14, "K–Te": 3.48}, "neighbours": {"K1": "6 Te (4 at 3.52 and 2 at 3.54 Å) [KTe₆ octahedron, angles 80 to 100°]", "K2": "6 Te at 3.48 Å [KTe₆ octahedron, angles 80 to 100°]", "Pu": "6 Te (4 at 3.14 and 2 at 3.17 Å) [PuTe₆ octahedron, angles 86 to 94°]", "Sb": "6 Te at 3.10 Å [SbTe₆ octahedron, angles 87 to 93°]", "Te1": "1 Sb at 3.10 Å, 2 Pu at 3.14 Å and 3 K (2 at 3.48 and 1 at 3.54 Å)", "Te2": "2 Sb at 3.10 Å, 1 Pu at 3.17 Å and 3 K (1 at 3.48 and 2 at 3.52 Å)"}, "lowest_mixture_of_other_formulas": [{"formula": "KPuTe2", "space_group": "R-3m", "share_of_atoms": 0.5, "formation_energy_eV_per_atom": -1.457, "structure_is_from": "Alexandria"}, {"formula": "KSbTe2", "space_group": "R-3m", "share_of_atoms": 0.5, "formation_energy_eV_per_atom": -0.611, "structure_is_by_analogy": true}], "energy_above_that_mixture_meV_per_atom": 6}, "notes_on_the_results": {"notes": ["Through its 6 Te, Pu shares edges with 2 Pu and 4 Sb. Through its 6 Te, Sb shares edges with 4 Pu and 2 Sb. That count leaves out K.", "The magnetic order is undecided, since the lowest states are too close to rank with confidence.", "The gap depends on the order: in r²SCAN+rVV10 and on the same k-points, another state, with opposed spins and no net moment, has a gap that is 0.09 eV wider.", "The band gap is indirect, from the zone-boundary point k = (0.5, 0, 0) to the zone-boundary point k = (0.5, 0.5, 0). Both edges of the gap belong to the majority spin. The least direct gap within one spin lies at the zone-boundary point k = (0.5, 0.5, 0). Here k is in the reciprocal axes of the conventional cell."]}, "run_times": {"relaxation_and_ground_state": ["The learned potential PET-OMat, first guess at the structure, which DFT may not use (8 atoms): 7 s on 4 vCPUs (AMD EPYC).", "r²SCAN+rVV10 single point, 3 runs (8 atoms, spin-polarised): from 2.0 min (32 k-points) to 2.9 min (72 k-points, light settings) on 4 vCPUs, summing to 7.1 min.", "r²SCAN+rVV10 single point, 13 runs (spin-polarised): from 29 s (8 atoms, 96 k-points, light settings) to 7.9 min (16 atoms, 72 k-points) on 16 vCPUs, summing to 23 min.", "r²SCAN+rVV10 relaxation, 6 runs (spin-polarised): from 75 s (8 atoms, 72 k-points, 7 steps) to 7.6 min (16 atoms, 64 k-points, 6 steps) on 16 vCPUs, summing to 24 min.", "r²SCAN+rVV10 relaxation (16 atoms, 72 k-points, spin-polarised, 2 steps): 4.5 min on 32 vCPUs (Intel Xeon).", "r²SCAN+rVV10 single point with band energies, 3 runs (8 atoms, spin-polarised): from 47 s (128 k-points, bands at 45 k-points) to 1.9 min (128 k-points, bands at 137 k-points) on 16 vCPUs, summing to 3.8 min.", "r²SCAN+rVV10+SOC single point with band energies, 2 runs (8 atoms, 48 k-points): 87 s (bands at 17 k-points) and 14 min (with a search for the band edges over many further k-points) on 16 vCPUs.", "Together these used 21 vCPU-hours."]}}